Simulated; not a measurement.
{"formula": "Mg8ZnN6", "space_group": "P6_3/mcm", "property": "orbital make-up of the electronic states", "method": {"name": "r²SCAN, with Löwdin's projections of the states", "program": "our DFT code", "known_error": "In our tests on 61 crystals, our DFT code and VASP agreed within 0.05 eV on a centre and 1 point on a share nine times in ten, but another choice of orbitals often changes a share by 10 to 60% of itself, and typically moves a centre by 0.1 eV, or by 0.3 for an early metal's d and 0.7 for a metal's p."}, "notes": ["Our DFT code projects the states on free atoms' orbitals, made orthogonal by Löwdin's method, and our own script averages over energy, so counts and shares are approximate.", "A shell's centre is the mean energy of the middle 80% of its filled states, over all its element's atoms, and its marks are the means around their 10% and 90% points. Its count includes its share of the bonds, so a formally empty shell has one too.", "What a shell has below the lowest energy that is counted, as in the 2s bands of N, O and F, is left out, so its count can be short.", "In our tests against measurement (in arXiv:1505.05245 and arXiv:2007.11150), r²SCAN put the d states of Zn and Cd 1.6 to 3.2 eV too high.", "Energies are from the valence-band top, and states are counted down to −12 eV, or −17 for Zn 3d. A shell may have gaps between its marks, so its centre is a mean and needn't be a level. Weight in a distant band can pull a mark far out, and the centre too.", "The shares of the highest filled and the lowest empty state are means over any states that are degenerate with them. Those within 0.3 eV can differ, since a flatter band nearby can outweigh that state.", "The remaining notes are on the crystal's structure and ground state.", "The gap in r²SCAN is typically 20 to 30% too narrow, by our tests."], "caution": "Some of these results are doubtful; see the notes after them.", "structure": {"cell": {"a": 5.941, "c": 12.168}, "sites": [["Mg", "4c", "1/3", "2/3", 0.25], ["Mg", "12k", 0.3288, 0, 0.0796], ["Zn", "2a", 0, 0, 0.25], ["N", "2b", 0, 0, 0], ["N", "4d", "1/3", "2/3", 0], ["N", "6g", 0.3304, 0, 0.25]], "relaxed_in": "r²SCAN", "starting_structure": "a calculated one from the Alexandria database"}, "values": {"filled_shells": {"Zn 3d": {"electrons_per_atom": 9.9, "centre_eV": -5.65, "lower_mark_eV": -5.8, "upper_mark_eV": -4.0}, "N 2p": {"electrons_per_atom": 5.0, "centre_eV": -2.06, "lower_mark_eV": -4.1, "upper_mark_eV": -0.7}}, "shares_within_0.3_eV_of_the_valence_band_top_percent": {"N 2p": 88, "Zn 3d": 8, "the rest": 4}, "shares_within_0.3_eV_of_the_conduction_band_bottom_percent": {"N 2p": 8, "Zn 3d": 1, "the rest": 91}, "shares_of_the_highest_filled_state_percent": {"N 2p": 89, "Zn 3d": 8, "the rest": 3}, "shares_of_the_lowest_empty_state_percent": {"Zn 3d": 1, "the rest": 99}}, "ground_state": {"method": "r²SCAN", "program": "our DFT code", "energy_above_hull_meV_per_atom": 51, "magnetic_order": "none"}, "notes_on_the_results": {"notes": ["The rest of the states lies in shells that aren't named, such as most elements' outer s, or in no orbital, as between the atoms. At the conduction-band bottom it is so large that the named shells are a poor description. Most metals' empty p shells aren't projected on, so their neighbours' counts and shares take in part of that weight."]}, "run_times": {"this_property": ["Our DFT code, r²SCAN single point with density of states (30 atoms, 75 k-points, 605-point k-mesh for the density of states): 13 s on 16 vCPUs (AMD EPYC)."]}}